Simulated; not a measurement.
{"material": "amorphous SiO₂/largely crystalline HfO₂ with an oxide layer of 50% Ge and 50% Lu", "family": "dipole layers between amorphous silica and largely crystalline hafnia", "design": {"dopant": "Ge", "codopant": "Lu", "share": 50}, "added_cations_1e14_per_cm2": {"Ge": 3.63, "Lu": 3.63}, "method": "Learned potentials made this structure. NEP89 quenched the two films, and PET-MAD relaxed them, and then, with every mass set to 25 u, melted the middle of the stack at 5000 K, held it at 3200 K for 4.5 ps, cooled it to 1400 K in 9 ps and then to 100 K, and relaxed it. r²SCAN at 500 eV (PAW, Γ point, dipole correction) then relaxed it for up to 12 steps, towards 0.12 eV/Å. Atoms tagged 0 stayed where the potentials put them, and those tagged 2 moved as one body. The undoped stacks' and crystalline oxides' values were calculated beforehand in the DFT code, with the same PAW files. A threshold shift is the vacuum step of a blank, which is the same stack with a layer of HfO₂, less this stack's.", "check_against_measurements": "This method missed its check: for six elements, differences between mean shifts were 0.32 V off, where 0.25 was allowed and predicting no change gives 0.44. That supports a large change's direction, and not its size. The other quantities are unchecked. No measured shift was compared for Ge. No measured shift was compared for Lu.", "limits": "There is no silicon channel, gate metal or fixed charge, and the layer was put at the interface by hand. The potentials have no explicit long-range electrostatics. PET-MAD's energies favour large dipoles more than r²SCAN's do, so it probably exaggerates differences between layers. The slab's free faces can set its gap. The melt's height is fixed by an assumed volume for each oxide, which the added thickness mostly repeats.", "note": "This is one small glass. Its step scatters from glass to glass by 0.6 to 1.2 V, depending on the layer, so only the mean of many is a prediction. A state's shares are as the DFT code divides it among the atoms, and another division would give other shares.", "zero_of_the_shifts": "The blank only adds HfO₂ to HfO₂, which should shift nothing, yet its vacuum step lies 0.26 ± 0.05 V from that of the stack with no layer, for an unknown cause. So the zero of these shifts is unsure by about that much, and those from the blank were mostly more negative than the measured ones. This layer's mean shift is negative from the blank and positive from the stack with no layer, so the calculation doesn't show which way it moves a threshold.", "threshold_shift_of_all_cells_V": {"mean": -0.124, "standard_error": 0.075, "cells": 124, "mean_from_the_stack_with_no_layer": 0.142}, "r2SCAN": {"vacuum_step_hafnia_less_silica_eV": -2.033, "slab_gap_eV": 3.961, "highest_filled_state_shares": {"Si": 0.03, "O": 0.93, "Hf": 0.0, "Ge": 0.0, "Lu": 0.04}, "lowest_empty_state_shares": {"Si": 0.01, "O": 0.51, "Hf": 0.42, "Ge": 0.05, "Lu": 0.02}, "threshold_shift_V": 0.489, "largest_force_left_eV_per_angstrom": 0.041, "dopants": {"Ge": {"effective_coordination_number": 3.96, "oxygen_bond_angstrom": 1.757, "share_of_its_oxygens_on_Si": 0.47, "share_of_its_oxygens_on_Hf": 0.47}, "Lu": {"effective_coordination_number": 5.08, "oxygen_bond_angstrom": 2.203, "share_of_its_oxygens_on_Si": 0.53, "share_of_its_oxygens_on_Hf": 0.59}}, "Si_O_Si_bridges": 37, "oxygens_on_one_Si": 22, "O_O_bonds": 0}, "structure_from_the_learned_potentials": {"cell_angstrom": [10.5, 10.5, 29.0], "elements": "Si O Si Si Si O O O O Si O O Si O O O O O Si O O Si O O Si Si O Si O Si O O O O Si O O Si O Si O O O Si Si O Si Si Si O Si O O O Si O O O O O O O O Si O O O O O Si O O Hf O Hf O O O O O O Hf O O O Hf Hf O Hf O O Hf Hf Hf O O Hf O Hf O O Hf Hf Hf O Hf O O O Hf O O Hf Hf Hf O O O O O O Hf O O Hf O O O O O O O O O O Hf O O Hf Hf O O O O O O O O Ge O Lu Ge O O O O O Lu Ge Ge O O O O Lu Lu", "tags": "0000100111000100000111001101100111011011100001101100001110011011110010002212121222122121222221112111211221222211221221211221112222211111121111111111111111111111111111", "positions_angstrom": [[8.664, 9.329, 6.335], [10.185, 8.838, 6.274], [7.684, 6.596, 6.188], [7.259, 2.282, 8.614], [9.419, 9.149, 14.419], [2.057, 10.131, 6.256], [5.978, 1.662, 7.82], [1.972, 6.373, 11.519], [3.983, 7.864, 12.174], [2.779, 2.349, 9.175], [9.453, 3.037, 5.341], [3.985, 9.291, 7.731], [4.941, 5.082, 6.361], [10.081, 10.14, 10.087], [10.035, 4.465, 7.59], [1.264, 8.725, 8.319], [8.048, 9.364, 7.855], [1.68, 3.224, 8.387], [7.469, 8.053, 8.654], [2.562, 1.63, 10.639], [3.62, 7.334, 9.65], [2.857, 7.622, 11.046], [6.226, 5.941, 5.845], [8.746, 0.332, 5.724], [5.442, 3.297, 12.068], [5.286, 4.289, 9.279], [8.416, 2.32, 7.498], [9.036, 0.768, 10.774], [4.113, 3.206, 9.202], [5.539, 1.998, 6.274], [4.389, 0.881, 6.004], [10.221, 5.57, 12.51], [10.397, 7.456, 10.365], [7.897, 1.331, 9.74], [3.386, 0.126, 7.045], [6.844, 3.169, 12.84], [0.42, 4.913, 10.022], [2.026, 5.938, 6.208], [8.094, 0.169, 11.982], [3.954, 8.986, 13.348], [6.807, 3.753, 9.051], [6.88, 1.986, 5.351], [7.811, 8.13, 5.586], [4.512, 8.522, 9.032], [0.859, 4.606, 8.504], [9.757, 1.968, 11.56], [7.356, 3.423, 16.93], [1.22, 8.806, 6.698], [0.416, 6.095, 11.12], [5.35, 4.514, 10.914], [9.922, 4.499, 5.961], [8.8, 5.603, 5.566], [1.813, 5.718, 7.809], [5.887, 7.891, 8.513], [0.104, 5.058, 14.038], [5.748, 3.14, 17.245], [8.54, 8.309, 13.413], [4.932, 5.23, 7.964], [3.539, 5.602, 5.742], [1.91, 8.941, 10.811], [7.828, 4.78, 16.226], [0.9, 5.006, 5.445], [4.676, 9.734, 10.246], [0.579, 8.872, 9.836], [7.696, 8.154, 10.234], [10.118, 3.558, 14.428], [4.967, 3.49, 6.05], [1.839, 7.519, 5.955], [4.104, 4.903, 15.514], [8.409, 1.913, 5.927], [7.998, 6.759, 7.802], [3.024, 1.074, 8.289], [6.345, 5.338, 22.133], [7.457, 3.588, 21.843], [1.465, 7.594, 15.401], [10.178, 0.085, 21.645], [2.157, 1.001, 17.574], [7.788, 1.839, 23.657], [7.12, 6.916, 18.152], [4.979, 1.835, 23.609], [10.177, 3.581, 21.641], [3.681, 0.085, 23.232], [5.519, 9.21, 13.763], [2.209, 0.084, 21.84], [7.458, 0.09, 21.843], [8.275, 6.717, 16.473], [1.093, 1.835, 22.122], [6.227, 5.538, 20.068], [1.095, 8.835, 22.125], [2.537, 8.836, 23.655], [2.536, 1.838, 23.648], [8.933, 3.585, 23.23], [1.095, 5.334, 22.123], [5.604, 3.653, 19.373], [4.532, 0.219, 18.678], [2.375, 3.71, 17.383], [6.346, 8.839, 22.131], [4.648, 8.106, 17.414], [8.284, 6.85, 19.735], [6.294, 1.854, 20.006], [4.929, 0.088, 21.649], [1.201, 7.255, 18.878], [5.549, 8.95, 15.868], [8.932, 0.087, 23.232], [7.79, 5.336, 23.659], [10.191, 0.319, 19.504], [10.231, 1.836, 23.601], [4.979, 5.337, 23.608], [2.207, 7.085, 21.841], [6.343, 1.838, 22.132], [1.152, 1.756, 20.057], [8.928, 5.12, 20.142], [3.682, 7.084, 23.233], [3.679, 3.585, 23.232], [8.557, 0.168, 16.686], [10.176, 7.084, 21.641], [4.979, 8.835, 23.605], [0.046, 3.528, 18.392], [2.536, 5.335, 23.654], [9.077, 0.273, 14.615], [1.779, 5.152, 14.17], [8.935, 7.086, 23.233], [7.789, 8.842, 23.659], [8.976, 1.843, 20.046], [3.079, 9.669, 17.789], [0.689, 8.982, 19.859], [4.928, 7.086, 21.648], [10.231, 5.333, 23.598], [4.928, 3.585, 21.65], [2.208, 3.587, 21.837], [10.231, 8.83, 23.601], [6.591, 10.242, 17.039], [10.201, 0.865, 17.493], [4.013, 10.346, 16.117], [9.039, 8.733, 16.012], [6.396, 0.017, 19.218], [6.739, 7.406, 15.549], [7.457, 7.089, 21.848], [1.924, 3.475, 19.433], [5.0, 7.185, 19.239], [10.229, 6.247, 15.15], [8.421, 10.04, 18.769], [7.69, 3.595, 18.54], [6.337, 8.632, 20.003], [2.598, 2.512, 15.149], [1.402, 8.63, 17.106], [0.5, 8.876, 14.27], [4.409, 5.385, 18.379], [9.197, 3.484, 19.579], [4.137, 3.672, 13.007], [7.129, 8.875, 12.071], [3.898, 0.598, 11.183], [8.047, 2.134, 16.245], [3.215, 8.251, 14.617], [3.117, 7.972, 19.291], [2.031, 6.318, 17.053], [1.471, 5.428, 19.898], [0.753, 2.457, 16.514], [3.119, 3.97, 14.343], [3.322, 5.169, 17.04], [3.395, 10.38, 12.723], [3.81, 2.88, 19.204], [5.177, 1.768, 11.464], [9.72, 7.004, 18.308], [8.64, 2.156, 13.306], [3.941, 1.883, 16.939]]}, "structure_after_r2SCAN": {"cell_angstrom": [10.5, 10.5, 29.0], "elements": "Si O Si Si Si O O O O Si O O Si O O O O O Si O O Si O O Si Si O Si O Si O O O O Si O O Si O Si O O O Si Si O Si Si Si O Si O O O Si O O O O O O O O Si O O O O O Si O O Hf O Hf O O O O O O Hf O O O Hf Hf O Hf O O Hf Hf Hf O O Hf O Hf O O Hf Hf Hf O Hf O O O Hf O O Hf Hf Hf O O O O O O Hf O O Hf O O O O O O O O O O Hf O O Hf Hf O O O O O O O O Ge O Lu Ge O O O O O Lu Ge Ge O O O O Lu Lu", "tags": "0000100111000100000111001101100111011011100001101100001110011011110010002212121222122121222221112111211221222211221221211221112222211111121111111111111111111111111111", "positions_angstrom": [[8.664, 9.329, 6.335], [10.185, 8.838, 6.274], [7.684, 6.596, 6.188], [7.259, 2.282, 8.614], [9.844, 9.318, 14.208], [2.057, 10.131, 6.256], [5.978, 1.662, 7.82], [1.99, 6.4, 11.477], [3.986, 7.889, 12.146], [2.801, 2.367, 9.163], [9.453, 3.037, 5.341], [3.985, 9.291, 7.731], [4.941, 5.082, 6.361], [10.101, 10.175, 10.06], [10.035, 4.465, 7.59], [1.264, 8.725, 8.319], [8.048, 9.364, 7.855], [1.68, 3.224, 8.387], [7.469, 8.053, 8.654], [2.622, 1.661, 10.639], [3.608, 7.345, 9.634], [2.857, 7.665, 11.024], [6.226, 5.941, 5.845], [8.746, 0.332, 5.724], [5.584, 3.352, 11.952], [5.32, 4.304, 9.244], [8.416, 2.32, 7.498], [9.098, 0.843, 10.723], [4.134, 3.227, 9.21], [5.539, 1.998, 6.274], [4.389, 0.881, 6.004], [10.287, 5.596, 12.484], [10.406, 7.48, 10.338], [7.901, 1.335, 9.732], [3.386, 0.126, 7.045], [6.966, 3.238, 12.758], [0.418, 4.921, 10.015], [2.026, 5.938, 6.208], [8.198, 0.296, 11.988], [4.121, 9.07, 13.237], [6.834, 3.767, 8.993], [6.88, 1.986, 5.351], [7.811, 8.13, 5.586], [4.512, 8.522, 9.032], [0.859, 4.606, 8.504], [9.856, 2.073, 11.423], [7.636, 3.611, 16.568], [1.22, 8.806, 6.698], [0.441, 6.126, 11.074], [5.475, 4.597, 10.844], [9.922, 4.499, 5.961], [8.8, 5.603, 5.566], [1.813, 5.718, 7.809], [5.887, 7.891, 8.513], [0.327, 5.186, 13.974], [6.043, 3.346, 16.945], [9.003, 8.437, 13.207], [4.932, 5.23, 7.964], [3.539, 5.602, 5.742], [1.909, 8.978, 10.806], [8.065, 4.981, 15.858], [0.9, 5.006, 5.445], [4.69, 9.756, 10.209], [0.59, 8.899, 9.822], [7.752, 8.148, 10.215], [10.436, 3.672, 14.406], [4.967, 3.49, 6.05], [1.839, 7.519, 5.955], [4.38, 5.139, 15.256], [8.409, 1.913, 5.927], [7.998, 6.759, 7.802], [3.024, 1.074, 8.289], [6.739, 5.563, 21.848], [7.85, 3.813, 21.558], [1.77, 7.711, 15.259], [10.572, 0.311, 21.36], [2.456, 1.151, 17.402], [8.181, 2.064, 23.372], [7.449, 7.096, 17.848], [5.372, 2.061, 23.324], [10.571, 3.806, 21.356], [4.074, 0.31, 22.947], [5.708, 9.312, 13.536], [2.602, 0.31, 21.555], [7.852, 0.316, 21.558], [8.57, 6.915, 16.173], [1.487, 2.06, 21.837], [6.596, 5.744, 19.788], [1.489, 9.061, 21.84], [2.93, 9.062, 23.37], [2.93, 2.063, 23.363], [9.327, 3.811, 22.945], [1.489, 5.559, 21.838], [5.963, 3.859, 19.084], [4.876, 0.407, 18.434], [2.722, 3.896, 17.132], [6.74, 9.065, 21.846], [4.975, 8.262, 17.192], [8.602, 7.061, 19.433], [6.668, 2.07, 19.709], [5.323, 0.314, 21.364], [1.528, 7.459, 18.675], [5.8, 9.123, 15.649], [9.326, 0.313, 22.947], [8.183, 5.562, 23.374], [10.567, 0.563, 19.209], [10.624, 2.062, 23.316], [5.373, 5.562, 23.322], [2.601, 7.311, 21.556], [6.736, 2.064, 21.847], [1.512, 1.981, 19.785], [9.255, 5.322, 19.841], [4.075, 7.31, 22.948], [4.072, 3.811, 22.947], [8.869, 0.339, 16.429], [10.57, 7.31, 21.356], [5.373, 9.06, 23.32], [0.409, 3.769, 18.102], [2.93, 5.56, 23.368], [9.501, 0.432, 14.399], [1.997, 5.338, 14.07], [9.329, 7.311, 22.948], [8.183, 9.067, 23.373], [9.347, 2.083, 19.774], [3.38, 9.863, 17.589], [1.084, 9.243, 19.595], [5.322, 7.311, 21.363], [10.625, 5.559, 23.313], [5.322, 3.811, 21.364], [2.602, 3.812, 21.551], [10.625, 9.056, 23.316], [6.912, 10.409, 16.786], [10.472, 1.136, 17.212], [4.317, 10.548, 15.904], [9.429, 8.916, 15.794], [6.736, 0.22, 18.953], [7.1, 7.684, 15.222], [7.851, 7.314, 21.563], [2.276, 3.691, 19.169], [5.333, 7.379, 19.009], [10.478, 6.396, 15.053], [8.774, 10.272, 18.512], [8.044, 3.785, 18.17], [6.719, 8.82, 19.715], [2.884, 2.673, 14.963], [1.716, 8.796, 16.915], [0.922, 9.016, 14.076], [4.76, 5.581, 18.144], [9.53, 3.706, 19.236], [4.248, 3.752, 12.814], [7.372, 8.908, 12.073], [4.0, 0.662, 11.124], [8.273, 2.295, 15.855], [3.572, 8.358, 14.615], [3.461, 8.182, 19.072], [2.36, 6.485, 16.906], [1.841, 5.629, 19.657], [1.045, 2.674, 16.223], [3.348, 4.154, 14.178], [3.665, 5.356, 16.819], [3.518, 10.459, 12.674], [4.168, 3.086, 18.942], [5.3, 1.826, 11.353], [10.061, 7.242, 18.074], [8.812, 2.281, 13.214], [4.242, 2.058, 16.735]]}, "run_times": ["melt and quench of 2 cells with the learned potential PET-MAD, 64 runs (166 atoms): 2,081 to 5,269 s each on 4 vCPUs (AMD EPYC, Intel Xeon).", "r²SCAN relaxation, 128 runs (166 atoms): 111 to 739 s each on 16 vCPUs (AMD EPYC, Intel Xeon).", "HSE06 single point, 4 runs (166 atoms): 415 to 2,049 s each on 16 vCPUs (AMD EPYC, Intel Xeon)."]}